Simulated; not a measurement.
{"property": "core-level binding energies and their shifts (XPS)", "surface": "bare amorphous Al₂O₃", "species": "aniline (aniline), adsorbed whole. Its N is bonded to 1 Al of the surface.", "structure_from": "r²SCAN+rVV10 in our DFT code relaxed it, after a search with a learned potential. It's the lowest structure found in which the adsorbate stays whole, and its reactions, which may lead lower, weren't searched for. In that functional it lies at -1.80 eV from the clean slab and the free adsorbate.", "series": ["Core levels after adsorption of aniline on bare Al₂O₃, changing its form and face", "Core levels after adsorption of aniline on amorphous Al₂O₃, changing how the surface is ended"], "slab": "The slab was cut from a glass that the learned potential PET-MAD-S 1.6 quenched from the melt, and that r²SCAN+rVV10 relaxed to zero stress. Its lower part is held, and carries three split water molecules. That potential placed the water, and annealed the slab, and r²SCAN+rVV10 then chose among several forms. Here its cell has 36 Al, 57 O, 13 H, N and 6 C in all, on 1.11 nm², which makes 0.90 of the added species per nm². This is one patch of 1.1 nm² of one glass, whose sites differ from each other and from other patches'.", "definition": "A binding energy is the energy that takes one electron out of that atom's core shell, with the other electrons relaxed and the nuclei held, as in the main line of an X-ray photoelectron spectrum (XPS). It counts from the clean face's vacuum level, with the substrate's own lines held where they are on the clean face, as spectra are aligned in practice. A measured spectrum counts from the sample's Fermi level, and so lies several eV lower, so it's the distances between the lines here, the substrate's included, that compare with one. A shift is this line less the other, so that a positive one is a higher binding energy. Its initial-state part is the change in the depth of the shell's Kohn–Sham level without a hole, and its final-state part is the rest, which is negative where the hole is better screened. Satellites, multiplets and vibrations are left out.", "method": "Plane-wave PAW DFT in VASP 6.6.1, in r²SCAN, HSE06 and PBEsol, all on that one structure, with a cutoff of 450 eV, real-space projectors, Gaussian smearing of 0.05 eV, the Γ point, and the Coulomb kernel cut off across the vacuum. The PAW files are Al_GW, O, H, N_GW and C. Each energy is the difference of two self-consistent total energies, with and without the hole (ΔSCF). The hole is spherical and has no spin, and the rest of the core is frozen. The runs have no spin. The electron leaves the slab. Our own classical correction turns the thin slab, with a hole in every cell, into a thick solid with one hole. It treats the hole as a charge in a layered dielectric (after Komsa and Pasquarello, Phys. Rev. Lett. 110, 095505, 2013), whose permittivity is the slab's own answer to a field in r²SCAN. With a hole the bands' fillings are held, with few or no empty bands, so VASP's warnings of too few bands and of their order are expected. The energy is minimised until a step gains under 3 meV, or for at most 16 steps (twice, if those still gain over 30), in PBEsol from the ground state's orbitals, and then in each other functional from the last one's. That aims at the state which grows out of the ground state, though where the hole pulls an empty level down, electrons can drift into it. Charges are Bader's, from critic2, and count the hole's own. They're only a rough guide to a shift, since a hole makes its atom's basin swell, and the border between two atoms of one element moves easily. So a species' gain of Bader electrons overstates what the hole draws from the slab, most of all where its atom is bonded to the surface. A bond here is a distance within about 0.4 Å of the sum of two covalent radii.", "scale": "The calculation gives only differences, so each functional is made to match one measured line of each element, which no shift depends on: N 1s at 405.52 eV in NH3 gas (as given by Jana and Herbert, 2023); C 1s at 290.84 eV in CH4 gas (as given by Wang and Chong, 2025); Al 2p3/2 at 72.7 eV from the Fermi level in aluminium (as given by Preobrajenski et al., 2021), with HSE06 made to match r²SCAN on AlCl3 gas instead; O 1s at 539.9 eV in H2O gas (as given by Ozaki et al., 2016). ", "known_errors": "Our lab check was on OH, water and small molecules on oxides, half of them on TiO₂. r²SCAN missed 14 measured shifts between two lines of one element in one sample by 0.30 eV on average, or 11% of their mean size (HSE06 by 0.31 eV and PBEsol by 0.29 eV), and by 1.1 at most, and had the right sign in 14 of the 14 of 0.2 eV or more. It missed 4 distances between lines of unlike elements by 0.34 eV on average, or 0.16% (HSE06 by 0.26 eV and PBEsol by 0.53 eV), and by 0.5 at most. That met our own marks. The scale of Al is set in a metallic crystal, and carries over to other materials less well. On such scales r²SCAN's binding energies of gases were off from measurements by -0.1 to +0.1 eV for Sn, -1.2 to -0.3 eV for Ti, -1.1 to -0.3 eV for Cr, +0.3 to +0.4 eV for Fe and +0.2 to +0.9 eV for Co (at most 0.3%), and no other element was tested. A distance between such a line and another element's has that error too, and shifts between like compounds should be surer. On the molecules by which we chose the PAW files, r²SCAN's shifts differed on average from those of all-electron PySCF, whose whole core relaxes, by 0.04 eV for N (1%; 8 molecules; 0.02 eV in the final-state part alone), 0.05 eV for C (1%; 10 molecules; 0.03 eV in the final-state part alone), 0.15 eV for Al (6%; 6 molecules; 0.09 eV in the final-state part alone) and 0.03 eV for O (2%; 8 molecules; 0.05 eV in the final-state part alone). In tests on a few insulators and semiconductors, a line moved by 0.03 eV on average and 0.16 at most with the holes twice as far apart, at the same coverage (21 holes, in PBEsol); by 0.03 eV on average and 0.10 at most with a thicker slab (9 holes, in PBEsol); by 0.01 eV on average and 0.08 at most with a finer k-mesh (15 holes, in PBEsol); by 0.03 eV on average and 0.13 at most with a cutoff of 600 eV and exact projectors (9 holes, in r²SCAN). Between our thin slabs of one compound, the distance of the substrate's own lines from each other varies by up to about 0.4 eV (0.7 in SrTiO₃). No shift of a surface species from a free molecule was checked against measurements, and such a one also has the error of the face's vacuum level. The lines are for this coverage, and include the field of the species in the other cells. In three PBEsol tests outside metals, a quarter of the coverage moved a line by 0.14 to 0.37 eV, or 14 to 27% of the species' change to the vacuum level. A line also depends on its structure: bonds 0.02 Å shorter moved one molecule's Hf 4f by 0.22 eV.", "substrate": {"about": "Its own lines are of a hole on one atom near the clean slab's middle, which is only 4 Å under its outermost atoms, moved by their initial-state shifts to the mean of that element's atoms there.", "binding_energy_eV": {"Al 2p3/2": {"r²SCAN": 80.01, "HSE06": 79.96, "PBEsol": 79.77}, "O 1s": {"r²SCAN": 536.87, "HSE06": 536.83, "PBEsol": 536.89}}, "standard_deviation_of_those_atoms'_levels_in_r²SCAN_eV": {"Al": 0.31, "O": 0.49}, "electronic_permittivity_in_the_slab's_middle_in_r²SCAN": 2.8, "change_of_the_vacuum_level_from_the_clean_face's_in_r²SCAN_eV": -1.26}, "lines": [{"line": "N 1s", "atom": "N1", "which_is": "N in aniline, bonded to 2 H and C, and to Al of the surface", "atoms_like_it_with_itself": 1, "bond_lengths_ang": {"H": [1.02, 1.02], "C": [1.45], "surface Al": [2.03]}, "height_over_the_clean_face's_outermost_heavy_atom_ang": 1.6, "binding_energy_eV": {"r²SCAN": 407.24, "HSE06": 407.29, "PBEsol": 407.18}, "shifts": [{"from": "free aniline's N bonded to 2 H and C", "eV": {"r²SCAN": 1.96, "HSE06": 2.01, "PBEsol": 1.87}, "initial-state_part_in_r²SCAN_eV": 2.71, "final-state_part_in_r²SCAN_eV": -0.75}], "in_r²SCAN": {"bader_charge_without_and_with_the_hole_e": [-1.31, -1.32], "species'_gain_of_bader_electrons_with_the_hole": 0.11, "correction_for_the_hole's_images_already_included_eV": 3.04}}, {"line": "C 1s", "atom": "C2", "which_is": "C in aniline, bonded to 2 C and N", "atoms_like_it_with_itself": 1, "bond_lengths_ang": {"C": [1.39, 1.39], "N": [1.45]}, "height_over_the_clean_face's_outermost_heavy_atom_ang": 1.8, "binding_energy_eV": {"r²SCAN": 292.15, "HSE06": 292.23, "PBEsol": 292.15}, "shifts": [{"from": "free aniline's C bonded to N and 2 C", "eV": {"r²SCAN": 0.81, "HSE06": 0.82, "PBEsol": 0.75}, "initial-state_part_in_r²SCAN_eV": 1.7, "final-state_part_in_r²SCAN_eV": -0.89}], "in_r²SCAN": {"bader_charge_without_and_with_the_hole_e": [0.17, -0.89], "species'_gain_of_bader_electrons_with_the_hole": 0.11, "correction_for_the_hole's_images_already_included_eV": 3.08}}, {"line": "C 1s", "atom": "C3", "which_is": "C in aniline, bonded to H and 2 C", "atoms_like_it_with_itself": 5, "bond_lengths_ang": {"H": [1.08], "C": [1.39, 1.39]}, "height_over_the_clean_face's_outermost_heavy_atom_ang": 2.0, "binding_energy_eV": {"r²SCAN": 290.85, "HSE06": 290.92, "PBEsol": 290.84}, "shifts": [{"from": "free aniline's C bonded to H and 2 C (the one at 290.07 eV in r²SCAN, 1.39 and 1.39 Å from its heavy neighbours)", "eV": {"r²SCAN": 0.78, "HSE06": 0.78, "PBEsol": 0.71}, "initial-state_part_in_r²SCAN_eV": 1.55, "final-state_part_in_r²SCAN_eV": -0.77}], "in_r²SCAN": {"bader_charge_without_and_with_the_hole_e": [0.0, -1.24], "species'_gain_of_bader_electrons_with_the_hole": 0.09, "range_of_the_like_atoms'_initial-state_shifts_from_this_one_eV": [-0.16, 0.05], "correction_for_the_hole's_images_already_included_eV": 3.09}}, {"line": "Al 2p3/2", "atom": "Al4", "which_is": "surface Al bonded to 3 O, and to N of the species", "atoms_like_it_with_itself": 1, "bond_lengths_ang": {"O": [1.7, 1.7, 1.8], "species N": [2.03]}, "height_over_the_clean_face's_outermost_heavy_atom_ang": -0.2, "binding_energy_eV": {"r²SCAN": 79.33, "HSE06": 79.29, "PBEsol": 79.18}, "shifts": [{"from": "the substrate's own line", "eV": {"r²SCAN": -0.68, "HSE06": -0.67, "PBEsol": -0.59}, "initial-state_part_in_r²SCAN_eV": -0.91, "final-state_part_in_r²SCAN_eV": 0.23}], "in_r²SCAN": {"bader_charge_without_and_with_the_hole_e": [2.46, 2.9], "correction_for_the_hole's_images_already_included_eV": 2.8}}], "agreement_of_the_functionals": {"shifts_whose_sign_they_agree_on": 4, "shifts_whose_sign_they_disagree_on": 0, "their_mean_span": "0.09 eV, or 9% of the shifts' mean size"}, "clean_face's_top_atoms'_binding_energies_in_r²SCAN_eV": ["Al bonded to 4 O, 1.8 Å deep: 80.06", "Al bonded to 5 O, 0.9 Å deep: 79.80", "Al bonded to 5 O, 2.2 Å deep: 80.39", "Al bonded to 3 O, 0.5 Å deep: 79.98"], "structure": {"about": "In Å, with z along the outward normal. The atoms with lines are numbered, and the rest of the species and the slab's nearest atoms follow.", "cell_ang": [[10.363, 0.0, 0.0], [-0.074, 10.699, 0.0], [0.0, 0.0, 23.0]], "atoms": ["N1 0.00 0.00 0.00", "C2 1.44 -0.01 0.16", "C3 3.50 1.19 0.36", "Al4 -0.68 0.52 -1.84", "C 2.13 -1.21 0.03", "C 3.52 -1.20 0.06", "C 4.21 -0.01 0.23", "C 2.12 1.19 0.33", "H -0.44 0.65 0.64", "H -0.40 -0.91 0.19", "H 1.60 -2.14 -0.15", "H 4.06 -2.13 -0.08", "H 5.29 0.01 0.24", "H 4.03 2.12 0.47", "H 1.56 2.12 0.39", "O -2.35 0.41 -1.57", "O 0.36 1.79 -2.28", "O -0.04 -0.82 -2.86", "O 2.21 -2.52 -2.84", "O 5.33 -1.73 -2.77", "Al -3.38 -0.63 -2.55", "Al -1.22 -1.74 -3.80", "Al 1.63 -1.00 -3.31", "O 5.70 0.70 -2.84", "Al 1.92 1.99 -2.96", "O -2.59 -0.55 -4.19", "O -2.42 -2.15 -2.26", "O 2.76 0.33 -2.83", "O -0.64 0.96 -5.21", "O -2.57 2.68 -3.92", "Al 4.37 -0.32 -3.33", "O 2.68 3.53 -2.71"]}, "run_times": ["the ground state of a slab in VASP, in PBEsol and then r²SCAN and then HSE06, with its answer to a field (113 atoms): 924 s on 16 vCPUs (Intel Xeon).", "a core hole of a slab in VASP, in PBEsol and then r²SCAN and then HSE06, 4 runs (113 atoms): 311 to 378 s each on 16 vCPUs (Intel Xeon)."]}